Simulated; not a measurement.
{"formula": "LaAlO3", "space_group": "R-3c", "property": "band gap under pressure", "method": {"name": "r²SCAN, from cells of slightly less and more volume with the shape and atoms relaxed, at 0 K", "program": "dft", "known_error": "In our tests of r²SCAN on nine mostly stiff crystals without moments, the gap's dE/d ln V was on average 1.0 eV from the measured one and its dE/dP 7 meV per GPa, though a soft crystal's error per GPa can be many times that."}, "notes": ["The remaining notes are on the crystal's structure and ground state.", "The gap in r²SCAN is typically 20 to 30% too narrow, by our tests."], "caution": "Some of these results are doubtful; see the notes after them.", "structure": {"cell": {"a": 5.368, "c": 13.11}, "sites": [["La", "6a", 0, 0, 0.25], ["Al", "6b", 0, 0, 0], ["O", "18e", 0.4704, 0, 0.25]], "relaxed_in": "r²SCAN", "starting_structure": "a measured one from the Crystallography Open Database"}, "values": {"gap_slope_with_pressure_meV_per_GPa": -6.4, "gap_slope_with_log_volume_eV": 1.29, "least_direct_gap_slope_with_log_volume_eV": 1.88, "hydrostatic_bulk_modulus_GPa": 201}, "measured": ["The measured bulk modulus is 190 GPa (quoted by Tsujimoto et al., Scientific Reports, 2016).", "Crystals usually soften as they warm, so a modulus that is measured at room temperature tends to lie below the true one at 0 K.", "Measured: bulk modulus 177 GPa (rhombohedral perovskite, XRD).", "Measured: bulk modulus 195.8 GPa (average of Carpenter et al.'s measured elastic constants)."], "ground_state": {"method": "r²SCAN", "program": "dft", "energy_above_hull_meV_per_atom": 0, "band_gap_eV": 4.38, "magnetic_order": "none"}, "notes_on_the_results": {"notes": ["With 2% less and more volume (steps of 0.02 in ln V), and the shape and atoms relaxed, the pressure changes by +4.20 and −3.84 GPa, which is a bulk modulus of 201 GPa. Each 1% of volume changes a by 0.34% and c by 0.32%.", "The r²SCAN gap changes by −24 meV when squeezed and by +28 meV when stretched, so dE/d ln V is 1.29 eV and dE/dP is −6.4 meV per GPa.", "The least direct gap changes by −37 meV when squeezed and by +38 meV when stretched, so its dE/d ln V is 1.88 eV and its dE/dP is −9.3 meV per GPa.", "Its elastic constants didn't settle whether the structure is mechanically stable, and these results are for it with its symmetry kept."]}, "run_times": {"this_property": ["r²SCAN relaxation in a fixed cell, 5 runs (10 atoms, 7×7×7 k-mesh): from 5 s (1 step) to 12 s (4 steps) on 16 vCPUs (AMD EPYC), summing to 37 s.", "r²SCAN single point with band energies, 3 runs (10 atoms, 108 k-points): from 3 s (bands at 33 k-points) to 3 s (bands at 40 k-points) on 4 vCPUs (AMD EPYC), summing to 9 s.", "Together these used 10 vCPU-minutes."]}}